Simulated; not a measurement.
{"material": "amorphous C₅₅H₃₉Si₆ at 1.590 g/cm³", "family": "covalent amorphous films", "design": {"base": "C", "second": "H", "second_percent": 39, "third": "Si", "third_percent": 6, "fourth": null, "fourth_percent": 0, "packing": 65}, "nominal_atomic_percent": {"C": 55.0, "H": 39.0, "Si": 6.0}, "method": "One cell of this glass, which learned potentials quenched from the melt and DFT then relaxed. One cell's values scatter about the glass's. Springs hindered gas molecules from forming while it was hot, and where there is Si they also hinder any O from bonding to C or H. The density is an input. So fast a quench leaves far more dangling bonds than a real film has, and the composition may really crystallise or unmix. VASP then calculated the cells in r²SCAN+rVV10 at one k-point, without spin. A cell counts as relaxed if no force is over 0.15 eV/Å. A learned potential proposes how the ions follow a strain or a field, and directions in which it slides are pinned. That can leave one cell's modulus a fifth too high. The moduli are Voigt's averages, an upper bound. Neighbours are counted within 0.4 Å of the sum of their covalent radii but not across four-membered rings, and their means are over the atoms other than hydrogen. The mean bond length averages each kind of bond's median, and leaves out bonds to hydrogen. The formation energy is from the elements' crystals and molecules, whose runs had their own cutoff and k-meshes, with no correction. The electrons' responses are plain r²SCAN's. The spectrum is of independent electrons on a finer mesh, with the empty bands raised by HSE06's shift. The index is at 633 nm, from ε∞ in a finite field, with that spectrum's dispersion. A defect's absorption can pull a cell's index below √ε∞.", "check_against_measurements": {"summary": "Against measurements on deposited films, at their measured densities, this method's mean error, and its root-mean-square error in a change, were: Young's modulus 15% high and 31% (9 cases, and 4 with no value); index 31% high and 76% (10 cases, and 7 with no value); dielectric constant κ 4% low and 23% (13 cases, and 1 with no value). Over amorphous materials of all sorts, they were 1% high and 2% for 50 bond lengths, and 1% high and 13% for 53 coordination numbers. The index did no better than predicting no change. No formation energy or thermal conductivity was compared.", "properties": {"Young's modulus": {"bar": "missed, with an error in a change of 31%, against a bar of 22% and 143% for predicting no change", "least_change_taken_as_resolved": "37%"}, "dielectric constant κ": {"bar": "missed, with an error in a change of 23%, against a bar of 15% and 40% for predicting no change", "least_change_taken_as_resolved": "27%"}, "mean bond length": {"bar": "missed, with an error in a change of 2.7% among films, against a bar of 2% and 22% for predicting no change", "least_change_taken_as_resolved": "4%"}, "mean coordination number": {"bar": "missed, with an error in a change of 13% (15% among films), against a bar of 10% and 69% for predicting no change", "least_change_taken_as_resolved": "17%"}}, "failed": {"refractive index": "an error in a change of 76%, against a bar of 3.5% and 18% for predicting no change"}}, "atoms_in_the_cell": {"C": 76, "H": 54, "Si": 8}, "density_g_per_cm3": 1.59, "youngs_modulus_gpa": 75.255, "mean_coordination": 3.405, "mean_bond_length_angstrom": 1.574, "formation_energy_ev_per_atom": 0.138, "pressure_gpa": 1.838, "bulk_modulus_gpa": 53.0, "shear_modulus_gpa": 29.784, "failures": [], "structure_from_the_learned_potential": {"cubic_cell_side_angstrom": 10.757, "positions_angstrom": {"C": [[9.809, 6.865, 7.606], [7.21, 9.115, 8.029], [6.56, 0.152, 6.619], [0.913, 0.482, 0.869], [6.971, 9.995, 9.159], [0.662, 8.403, 8.278], [2.291, 7.95, 6.729], [4.09, 2.871, 0.276], [6.675, 7.266, 5.696], [9.101, 9.322, 2.2], [3.618, 7.989, 6.124], [1.264, 10.222, 1.957], [8.146, 5.153, 6.876], [10.211, 8.417, 1.913], [6.261, 0.554, 5.223], [9.996, 5.963, 5.389], [3.9, 4.091, 10.054], [5.642, 2.735, 3.191], [5.376, 8.699, 2.019], [10.249, 8.71, 9.165], [4.794, 5.366, 10.371], [6.615, 6.709, 1.842], [6.426, 9.371, 10.261], [7.725, 3.281, 8.384], [6.62, 9.537, 6.795], [9.19, 7.58, 8.817], [2.472, 5.986, 3.703], [2.924, 9.664, 8.556], [5.216, 10.455, 4.535], [8.229, 4.533, 8.159], [1.01, 10.735, 3.373], [0.249, 7.425, 7.374], [3.078, 5.665, 2.524], [2.668, 2.673, 6.578], [5.813, 8.352, 3.328], [7.782, 0.557, 1.662], [4.349, 4.99, 2.492], [0.706, 1.907, 5.018], [9.291, 6.035, 6.586], [0.605, 6.427, 5.267], [8.666, 10.239, 1.318], [2.528, 2.987, 8.042], [8.42, 4.749, 3.696], [4.472, 4.446, 7.53], [1.937, 1.553, 5.94], [7.705, 2.839, 9.71], [5.891, 7.811, 1.128], [6.814, 6.523, 4.508], [0.718, 8.821, 1.744], [1.136, 9.675, 4.41], [0.53, 3.547, 9.534], [7.352, 1.59, 10.108], [9.655, 3.782, 1.853], [9.631, 5.304, 4.155], [0.783, 1.265, 3.652], [7.423, 4.418, 5.846], [1.165, 7.176, 6.335], [7.101, 0.642, 9.01], [6.967, 1.105, 7.639], [7.882, 7.928, 8.18], [6.486, 7.12, 3.29], [6.393, 8.64, 5.652], [1.109, 5.986, 4.014], [6.061, 8.026, 10.456], [3.911, 3.515, 8.592], [10.144, 1.592, 5.72], [7.152, 5.059, 4.514], [1.97, 8.725, 7.901], [0.05, 5.266, 3.345], [5.792, 9.114, 4.484], [1.339, 3.956, 8.314], [8.451, 3.905, 2.564], [0.042, 4.49, 2.191], [7.227, 2.468, 7.323], [7.292, 1.52, 0.841], [7.03, 3.114, 6.054]], "H": [[1.46, 8.056, 1.533], [2.355, 10.089, 1.909], [4.997, 2.333, 10.742], [3.13, 6.089, 4.559], [1.015, 0.052, 10.631], [10.711, 2.641, 9.334], [4.286, 10.479, 5.111], [2.891, 4.468, 10.225], [9.057, 6.931, 9.69], [2.453, 10.176, 9.394], [7.665, 6.653, 1.527], [7.2, 0.445, 4.649], [1.717, 4.977, 8.416], [0.275, 9.006, 4.38], [4.231, 8.737, 6.616], [9.833, 9.696, 8.918], [8.611, 9.24, 3.17], [1.165, 3.34, 10.396], [8.011, 3.574, 10.445], [7.616, 0.684, 2.73], [0.654, 1.956, 2.83], [4.145, 7.036, 6.222], [4.999, 0.093, 3.543], [3.606, 8.204, 5.056], [10.477, 8.709, 10.229], [1.223, 10.053, 5.421], [0.926, 4.384, 1.577], [9.695, 3.114, 1.0], [10.655, 0.853, 0.977], [10.014, 7.348, 1.903], [2.846, 2.607, 2.783], [1.997, 9.038, 4.204], [3.807, 9.148, 8.947], [1.601, 0.85, 6.709], [3.985, 5.426, 7.557], [9.307, 1.934, 5.11], [3.281, 2.167, 0.054], [0.677, 3.981, 7.444], [5.533, 4.602, 7.692], [1.58, 1.34, 0.944], [4.085, 6.109, 0.021], [4.831, 9.592, 1.749], [10.031, 0.52, 5.894], [2.278, 2.043, 8.547], [3.297, 10.429, 7.867], [10.588, 4.331, 9.825], [8.746, 5.031, 8.966], [9.066, 10.236, 0.313], [2.499, 5.719, 1.606], [0.733, 2.987, 4.851], [4.569, 2.639, 8.605], [6.251, 10.02, 0.346], [10.08, 2.102, 6.684], [2.636, 1.024, 5.288]], "Si": [[5.814, 2.264, 4.95], [5.34, 4.485, 3.978], [4.093, 3.112, 2.181], [6.974, 6.612, 7.358], [6.906, 3.096, 1.878], [5.748, 5.112, 1.23], [5.696, 6.642, 9.318], [4.1, 3.576, 5.918]]}}, "structure_relaxed_by_dft": {"cubic_cell_side_angstrom": 10.757, "positions_angstrom": {"C": [[9.838, 6.83, 7.615], [7.248, 9.096, 7.983], [6.561, 0.114, 6.593], [0.867, 0.343, 0.863], [7.041, 9.976, 9.123], [0.683, 8.334, 8.386], [2.288, 7.949, 6.78], [4.055, 2.843, 0.276], [6.664, 7.227, 5.665], [9.02, 9.34, 2.349], [3.62, 8.088, 6.203], [1.183, 10.133, 2.011], [8.188, 5.121, 6.833], [10.084, 8.376, 2.096], [6.326, 0.52, 5.176], [9.993, 5.997, 5.353], [3.856, 4.068, 10.059], [5.656, 2.717, 3.168], [5.396, 8.647, 1.968], [10.24, 8.605, 9.262], [4.74, 5.351, 10.367], [6.664, 6.667, 1.811], [6.53, 9.323, 10.23], [7.727, 3.265, 8.356], [6.599, 9.504, 6.764], [9.182, 7.519, 8.821], [2.501, 5.974, 3.714], [2.966, 9.552, 8.715], [5.293, 10.45, 4.442], [8.244, 4.51, 8.121], [0.944, 10.719, 3.402], [0.266, 7.406, 7.398], [3.087, 5.666, 2.534], [2.692, 2.705, 6.545], [5.827, 8.306, 3.284], [7.748, 0.555, 1.673], [4.366, 4.963, 2.488], [0.757, 2.019, 4.924], [9.316, 6.009, 6.555], [0.613, 6.473, 5.242], [8.59, 10.189, 1.393], [2.493, 3.044, 8.012], [8.434, 4.738, 3.663], [4.519, 4.404, 7.558], [1.928, 1.612, 5.895], [7.699, 2.841, 9.689], [5.952, 7.772, 1.083], [6.826, 6.487, 4.482], [0.595, 8.736, 1.866], [1.042, 9.712, 4.5], [0.5, 3.762, 9.438], [7.358, 1.583, 10.091], [9.682, 3.788, 1.816], [9.638, 5.303, 4.123], [0.768, 1.274, 3.606], [7.45, 4.388, 5.814], [1.183, 7.198, 6.348], [7.129, 0.625, 8.99], [6.989, 1.079, 7.613], [7.94, 7.925, 8.101], [6.517, 7.082, 3.253], [6.377, 8.605, 5.616], [1.119, 6.007, 4.025], [6.138, 7.976, 10.415], [3.881, 3.494, 8.6], [10.156, 1.915, 5.621], [7.162, 5.027, 4.481], [1.973, 8.662, 8.042], [0.063, 5.266, 3.331], [5.81, 9.08, 4.435], [1.378, 4.104, 8.237], [8.475, 3.892, 2.528], [0.071, 4.503, 2.168], [7.253, 2.434, 7.294], [7.296, 1.514, 0.821], [7.045, 3.091, 6.026]], "H": [[1.313, 7.94, 1.67], [2.274, 9.965, 1.982], [4.965, 2.31, 10.731], [3.159, 6.013, 4.585], [0.933, 10.603, 10.65], [10.567, 2.946, 9.197], [4.32, 10.523, 4.954], [2.841, 4.434, 10.233], [8.966, 6.849, 9.674], [2.614, 9.873, 9.697], [7.714, 6.595, 1.499], [7.295, 0.416, 4.648], [1.836, 5.094, 8.356], [0.154, 9.071, 4.515], [4.01, 9.091, 6.38], [9.831, 9.604, 9.051], [8.571, 9.377, 3.345], [1.095, 3.428, 10.294], [7.982, 3.591, 10.424], [7.576, 0.724, 2.738], [0.641, 1.917, 2.741], [4.325, 7.412, 6.718], [5.152, 0.081, 3.429], [3.671, 7.865, 5.138], [10.433, 8.553, 10.334], [1.14, 10.146, 5.491], [0.967, 4.4, 1.567], [9.734, 3.125, 0.955], [10.621, 0.762, 0.961], [9.841, 7.313, 2.139], [2.842, 2.606, 2.815], [1.881, 9.028, 4.329], [3.926, 9.038, 8.86], [1.526, 0.945, 6.671], [4.046, 5.397, 7.539], [9.359, 2.257, 4.955], [3.241, 2.139, 0.054], [0.755, 4.187, 7.34], [5.579, 4.533, 7.773], [1.576, 1.177, 0.866], [4.026, 6.097, 0.002], [4.818, 9.522, 1.697], [9.942, 0.878, 5.908], [2.169, 2.119, 8.519], [3.188, 10.452, 8.123], [10.669, 4.624, 9.767], [8.755, 5.018, 8.927], [8.974, 10.088, 0.384], [2.513, 5.727, 1.607], [0.92, 3.075, 4.677], [4.498, 2.583, 8.627], [6.374, 9.953, 0.338], [10.123, 2.533, 6.527], [2.63, 1.019, 5.293]], "Si": [[5.832, 2.219, 4.927], [5.35, 4.456, 3.972], [4.09, 3.101, 2.182], [6.962, 6.602, 7.355], [6.919, 3.093, 1.861], [5.73, 5.104, 1.212], [5.742, 6.563, 9.307], [4.181, 3.522, 5.939]]}}, "run_times": ["melt and quenches on learned NEPs in LAMMPS, and an anneal on PET-MAD-S 1.6, 6 runs (138 to 140 atoms): 6,560 to 7,832 s each on 4 vCPUs (AMD EPYC).", "r²SCAN+rVV10 relaxation in VASP, 6 runs (138 to 140 atoms): 470 to 3,199 s each on 16 vCPUs (AMD EPYC, Intel Xeon).", "r²SCAN response to a field in VASP, with no result, 3 runs: 83 to 111 s each on 16 vCPUs (AMD EPYC).", "r²SCAN+rVV10 elastic constants in VASP, 5 runs (138 to 140 atoms): 638 to 1,659 s each on 16 vCPUs (AMD EPYC, Intel Xeon).", "HSE06 levels in VASP, 4 runs (138 to 139 atoms): 86 to 1,903 s each on 16 vCPUs (AMD EPYC, Intel Xeon).", "r²SCAN optical spectrum in VASP, 4 runs (138 to 139 atoms): 338 to 611 s each on 16 vCPUs (AMD EPYC, Intel Xeon).", "r²SCAN response to a field in VASP (138 atoms): 2,496 s on 16 vCPUs (AMD EPYC).", "a step, with no result: 9,269 s on 16 vCPUs (AMD EPYC).", "r²SCAN+rVV10 force constants in VASP (138 atoms): 681 s on 16 vCPUs (AMD EPYC).", "r²SCAN+rVV10 elastic constants in VASP, with no result: 698 s on 16 vCPUs (AMD EPYC)."]}